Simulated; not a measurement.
{"formula": "BaAg2SnAs", "space_group": "I4mm", "property": "orbital make-up of the electronic states", "method": {"name": "r²SCAN+rVV10, with Löwdin's projections of the states", "program": "our DFT code", "known_error": "In our tests on 61 crystals, our DFT code and VASP agreed within 0.05 eV on a centre and 1 point on a share nine times in ten, but another choice of orbitals often changes a share by 10 to 60% of itself, and typically moves a centre by 0.1 eV, or by 0.3 for an early metal's d and 0.7 for a metal's p."}, "notes": ["Our DFT code projects the states on free atoms' orbitals, made orthogonal by Löwdin's method, and our own script averages over energy, so counts and shares are approximate.", "A shell's centre is the mean energy of the middle 80% of its filled states, over all its element's atoms, and its marks are the means around their 10% and 90% points. Its count includes its share of the bonds, so a formally empty shell has one too.", "Energies are from the Fermi level, and states are counted down to −12 eV, or −17 for Ba 5p, Sn 5s, Sn 5p, As 4s and As 4p. A shell may have gaps between its marks, so its centre is a mean and needn't be a level. Weight in a distant band can pull a mark far out, and the centre too.", "Densities of states are of both spins, and are converged to about 5%, except beside narrow peaks and in dips. Those at the Fermi level are averaged over about 0.1 eV, so beside a steep edge they take in its tail.", "The rest of the states lies in shells that aren't named, such as most elements' outer s, or in no orbital, as between the atoms. Most metals' empty p shells aren't projected on, so their neighbours' counts and shares take in part of that weight.", "The empty d shell of Ba is projected on for the shares, and not for the counts.", "The d shell of Ba is wide enough to take in part of the neighbours' states, so its weight at the Fermi level can be too high.", "These states are calculated without spin–orbit coupling, which would split Ba 5p and Sn 5p."], "structure": {"cell": {"a": 4.671, "c": 11.357}, "sites": [["Ba", "2a", 0, 0, 0], ["Ag", "4b", 0, 0.5, 0.2395], ["Sn", "2a", 0, 0, 0.3688], ["As", "2a", 0, 0, 0.6044]], "relaxed_in": "r²SCAN+rVV10", "starting_structure": "a calculated one from the Open Quantum Materials Database"}, "values": {"filled_shells": {"Ba 5p": {"electrons_per_atom": 6.0, "centre_eV": -13.76, "lower_mark_eV": -14.0, "upper_mark_eV": -13.1}, "Ag 4d": {"electrons_per_atom": 9.8, "centre_eV": -5.0, "lower_mark_eV": -5.6, "upper_mark_eV": -3.9}, "Sn 5s": {"electrons_per_atom": 1.6, "centre_eV": -7.53, "lower_mark_eV": -9.6, "upper_mark_eV": -2.7}, "Sn 5p": {"electrons_per_atom": 3.3, "centre_eV": -2.62, "lower_mark_eV": -6.8, "upper_mark_eV": -0.5}, "As 4s": {"electrons_per_atom": 1.8, "centre_eV": -11.0, "lower_mark_eV": -11.9, "upper_mark_eV": -5.6}, "As 4p": {"electrons_per_atom": 4.2, "centre_eV": -3.0, "lower_mark_eV": -5.9, "upper_mark_eV": -1.2}}, "states_at_the_fermi_level_per_eV_per_atom": 0.25, "mean_states_per_eV_per_atom_in_ranges_from_the_fermi_level": {"−1.5 to 0 eV": 0.34, "−0.3 to 0 eV": 0.28, "0 to 0.3 eV": 0.23, "0 to 1.5 eV": 0.32}, "shares_at_the_fermi_level_percent": {"Sn 5p": 43, "Ba 5d": 19, "As 4p": 16, "Ag 4d": 9, "Sn 5s": 2, "As 4s": 2, "the rest": 10}, "states_at_the_fermi_level_per_eV_per_atom_of_its_element": {"Ba 5d": 0.24, "Ag 4d": 0.055, "Sn 5s": 0.029, "Sn 5p": 0.54, "As 4s": 0.023, "As 4p": 0.2}}, "ground_state": {"method": "r²SCAN+rVV10", "program": "our DFT code", "energy_above_hull_meV_per_atom": 44, "magnetic_order": "none"}, "notes_on_the_results": {"notes": ["Within 1.5 eV of the Fermi level the density of states, per eV and atom and averaged over about 0.1 eV, is highest (0.57) at the lower end of that range. Within 1.5 eV of the Fermi level it is lowest (0.18) at +0.60 eV."]}, "run_times": {"this_property": ["Our DFT code, r²SCAN+rVV10 single point with density of states, 2 runs (5 atoms, 8×8×8 k-mesh, 15×15×15 k-mesh for the density of states): 19 to 20 s each on 16 vCPUs (AMD EPYC).", "Of these, the runs added for the analysis of the shells (methods run: r²SCAN+rVV10) used 5.3 vCPU-minutes.", "Of these, the runs added for the analysis of the Fermi level (methods run: r²SCAN+rVV10) used 5.1 vCPU-minutes.", "A calculation may also rest on runs that weren't added for it."]}}